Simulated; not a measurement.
{"formula": "Sc2Ni3Si4", "space_group": "Cmce", "property": "Bader charges", "method": {"name": "r²SCAN, with Bader's analysis of the density", "program": "our DFT code", "known_error": "In our tests on over 100 crystals, our DFT code's and VASP's mean charges of an element differed by 0.01 e in the median, and by about 0.3 e at most, in perchlorates, where our DFT code's match a calculation with all the electrons."}, "notes": ["Sites are numbered by element in the order of the structure's list, and are given only where an element's atoms differ by 0.05 e or more.", "A Bader charge is not an oxidation state: in a salt it's usually smaller, and in an alloy it also counts how the atoms share the space.", "Our own script averages the atoms' charges, and gives any maximum of the density on a bond between two like atoms of a non-metal or metalloid to those atoms.", "Electrons between the atoms, as in an electride, count as an atom's unless the density has a maximum there."], "values": {"mean_charges_e": {"Sc": 1.52, "Ni": -0.72, "Si": -0.22}, "charges_of_unlike_sites_e": {"Ni1": -0.82, "Ni2": -0.67, "Si1": -0.33, "Si2": -0.12}, "mean_basin_volumes_Å3": {"Sc": 10.4, "Ni": 13.5, "Si": 14.9}}, "structure": {"cell": {"a": 5.164, "b": 13.71, "c": 6.825}, "sites": [["Sc", "8f", 0, 0.1052, 0.4017], ["Ni", "4a", 0, 0, 0], ["Ni", "8e", 0.25, 0.2677, 0.25], ["Si", "8e", 0.25, 0.4355, 0.25], ["Si", "8f", 0, 0.1791, 0.0191]], "relaxed_in": "r²SCAN", "starting_structure": "a calculated one from the Alexandria database"}, "ground_state": {"method": "r²SCAN", "program": "our DFT code", "energy_above_hull_meV_per_atom": 25, "magnetic_order": "none"}, "run_times": {"this_property": ["Our DFT code, r²SCAN single point with Bader charges (18 atoms, 360 k-points): 29 s on 16 vCPUs (AMD EPYC)."]}}